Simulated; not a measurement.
{"formula": "Ba3Si4P6", "space_group": "P2_1/m", "property": "point defect", "of": {"defect": "N on P's site", "site": ["P", "4f", 0.2936, 0.0023, 0.1822]}, "method": {"name": "r²SCAN supercell at one k-point, searched from several starting structures in PBEsol, corrected for its size, and set against HSE06's band edges", "program": "VASP 6.6.1, with our DFT code for the band edges and the permittivity, and pydefect 0.10.1 for the correction", "known_error": "This sort of defect wasn't checked systematically, but donors' levels deeper than 0.1 eV were 0.4 eV from measured ones on average, and anion vacancies' 0.6 eV; formation energies were 0.5 eV off for Schottky and Frenkel pairs, nearly all in halides, and a like calculation of neutral oxygen vacancies was 0.8 eV off."}, "notes": ["N₂ is taken as no richer than at 1000 K and 1 bar, and all else is at 0 K.", "An electron that might trap itself beside it wasn't sought. Only the nearest neighbours are listed, so longer bonds may be left out."], "caution": "Some of these results are doubtful; see the notes after them.", "values": {"host_band_gap_eV": 1.08, "stable_charges": [0], "transition_levels": [], "formation_energy_with_fermi_level_at_valence_band_top_eV": {"0": 1.23}, "formation_energy_with_fermi_level_in_mid_gap_eV": 1.23, "growth_for_these_energies": {"favours_the_defect": "most", "chemical_potentials_from_elements_at_0_K_eV": {"N": -2.24, "P": -0.76}, "in_equilibrium_with": ["solid BaSi₂P₂ (structure by analogy)", "solid Si₃N₄ from the Materials Project", "solid Ba₃Si₂P₄ (structure by analogy)"]}}, "structure": {"cell": {"a": 7.548, "b": 7.334, "c": 11.597, "beta": 99.36}, "sites": [["Ba", "2e", 0.0016, 0.25, 0.0062], ["Ba", "2e", 0.4124, 0.25, 0.6481], ["Ba", "2e", 0.9083, 0.25, 0.6371], ["Si", "2e", 0.3228, 0.25, 0.2974], ["Si", "2e", 0.8261, 0.25, 0.2974], ["Si", "4f", 0.4773, 0.5785, 0.9097], ["P", "2e", 0.1036, 0.25, 0.413], ["P", "2e", 0.6031, 0.25, 0.4133], ["P", "4f", 0.2024, 0.5022, 0.8178], ["P", "4f", 0.2936, 0.0023, 0.1822]], "relaxed_in": "r²SCAN", "starting_structure": "a measured one from the Crystallography Open Database"}, "ground_state": {"method": "r²SCAN", "program": "our DFT code", "energy_above_hull_meV_per_atom": 0, "magnetic_order": "none"}, "notes_on_the_results": {"notes": ["Charges from +2 to −2 were calculated, in a supercell of 52 atoms whose images lie 10.5 Å apart. There, at one mean-value k-point, away from Γ, VASP relaxed 18 defect structures with PBEsol, and then, with r²SCAN, the best at each charge that the defect held. A relaxation stops, often at its first step in the second functional, once it is predicted to gain under 4 meV more in the first or 8 meV in the second, and that gain is counted. One that runs out of steps may have up to 50 meV left. The size correction (after Kumagai and Oba) uses a static permittivity of 15 to 92 by axis. Of three sites it is on the one that is lowest at a charge of 0, by 0.06 and 0.58 eV in PBEsol. Its other charges were started only there, and on another site its levels may differ. Of the four sites that P has, only three were calculated.", "Aligned by the mean electrostatic potential, HSE06's valence-band top lies 0.29 eV below r²SCAN's, and its conduction-band bottom 0.14 eV above r²SCAN's, whose gap is 0.65 eV with the supercell's settings. Unless it is said below, a deep level stays put while those edges move, so its depth changes by that edge's shift.", "The defect is neutral at every Fermi level, with no level in the gap.", "At a charge of 0, it has 2 Si at 1.74 Å, where P had 2 Si at 2.24 Å, and lies 0.5 Å off the site.", "With the Fermi level at the valence-band top, the formation energy is 3.88 eV at a charge of +2 and 3.68 eV at +1. By these runs those charges are never stable, and in a larger cell the defect may not keep them.", "The remaining notes are on the crystal's structure and ground state.", "At its size, the gap in r²SCAN is typically 20 to 40% too narrow, by our tests, and can be under half the real one."]}, "run_times": {"this_property": ["Our DFT code, r²SCAN single point (26 atoms, 18 k-points): 10 s on 4 vCPUs (Intel Xeon 6975P-C).", "Our DFT code, HSE06 single point with band energies (26 atoms, 24 k-points, bands at 1 k-point): 2.7 min on 32 vCPUs (Intel Xeon).", "Our DFT code, r²SCAN single point with band energies (26 atoms, 32 k-points, bands at 4 k-points): 23 s on 4 vCPUs (Intel Xeon Platinum 8488C).", "Our DFT code, r²SCAN DFPT Γ-point phonons, permittivity and Born charges with their ground state (26 atoms, 60 k-points, further k-points of its own for the field's response): 5.7 min on 16 vCPUs (AMD EPYC).", "Our DFT code, r²SCAN DFPT Γ-point phonons with their ground state (26 atoms, 224 k-points): 13 s on one H100 GPU.", "pydefect, finite-size charge corrections, 21 runs: 2 to 11 s each on 4 vCPUs (AMD EPYC), summing to 84 s.", "Its runs, timed or not, include those on the perfect crystal, and any on an element, but not those behind its hull of competing phases."]}}